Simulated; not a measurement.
{"material": "monolayer SnS on Bi(0001)", "family": "contacts to monolayer semiconductors", "design": {"channel": "SnS", "contact": "Bi", "face": null}, "system": "monolayer SnS on Bi(0001)", "channel": "SnS", "contact": "Bi", "contact_structure": "arsenic type", "contact_face": "(0001)", "method": "One unstrained sheet on a slab of the contact, relaxed in r²SCAN+rVV10 by our DFT code, with 0.1 eV of Gaussian smearing, from a structure that the learned potential PET-MAD had chosen and relaxed. The free sheet's HSE06 band edges, with spin–orbit shifts from r²SCAN in VASP, are placed by the electrostatic potential at the sheet's innermost atoms. The values are the cells' weighted mean.", "check_against_measurements": {"summary": "Against published spectra of 18 monolayers on clean conductors (such as those of Bruix et al.), hole barriers were 0.20 eV off (root mean square, and 0.64 at worst), and the change from one channel to another 0.13 eV off, while three monolayer transistors' electron barriers (Xing et al. and Liu et al.) were 0.16 to 0.63 eV under the calculated ones. The change from one contact to another is much less sure: in those spectra it was 0.23 eV off, no better than predicting no change (0.20), and in devices, mostly of thicker flakes that were calculated as one sheet, it was 0.34 eV off against 0.42, a gain that rests on one laboratory's series, with only 5 of 14 large calculated changes measured at half their size or more. One more measured contact gave no result, as its relaxation didn't settle. A later comparison, with one spectrum each of MoSSe, WSSe, PtTe₂, phosphorene, arsenene and PbI₂ (such as that of Sakano et al.), was worse: their hole barriers were 0.38 eV off (0.73 for phosphorene), and a change of channel 0.41 eV, against 0.73 for predicting none. Beyond those, only the dichalcogenides of Mo and W, PtSe₂, InSe and GaSe were compared. The other properties, the metallic compounds and most of the other contacts weren't.", "properties": {"electron barrier": {"bar": "missed, with an error of 0.23 eV in a change of contact in spectra, against 0.20 for predicting no change, though it met the bar in devices and, over all the spectra, for a change of channel", "least_change_taken_as_resolved": "0.45 eV"}, "hole barrier": {"bar": "missed, with an error of 0.23 eV in a change of contact in spectra, against 0.20 for predicting no change, though it met the bar in devices and, over all the spectra, for a change of channel", "least_change_taken_as_resolved": "0.45 eV"}}, "failed": {"a barrier's change between two contacts, against spectra": "an error in a change of 0.23 eV, against a bar of 0.40 and 0.20 for predicting no change, though it beat that against devices"}}, "limits": "This is an ideal, clean and static contact to an undoped sheet, unlike a metal that is evaporated straight onto one. The free sheet's edges are moved rigidly, which leaves out the contact's screening of the gap and the mixing of their states. Barriers read from transistors can be far lower. Only pure Fe, Co and Ni have spin, and no charge density wave is looked for, though a contact's free top layer can relax into one. The sheet can shift one thin slab's work function by up to about 0.3 eV.", "definitions": "The electron barrier is the sheet's conduction edge less the Fermi level, and the hole barrier the Fermi level less its valence edge. The spacing is between the two facing planes of atoms. The work of separation parts the two without letting either relax.", "free_sheet": {"structure": "puckered", "lattice_A": [3.959, 4.351], "ionisation_energy_eV": 5.134, "electron_affinity_eV": 2.996}, "values": {"electron_barrier_eV": 0.96, "hole_barrier_eV": 1.178, "work_function_of_slab_underside_eV": 4.036, "vacuum_level_change_on_adding_sheet_eV": 0.001, "rigid_work_of_separation_J_per_m2": 0.382, "spacing_between_outer_planes_A": 3.031}, "cells": [{"contact_thickness": "6 planes", "contact_strains": [0.0116, -0.0374], "area_A2": 34.45, "weight": 0.5, "values": {"electron_barrier_eV": 0.959, "hole_barrier_eV": 1.179, "work_function_of_slab_underside_eV": 4.036, "vacuum_level_change_on_adding_sheet_eV": 0.001, "rigid_work_of_separation_J_per_m2": 0.382, "spacing_between_outer_planes_A": 3.009}, "largest_force_eV_per_A": 0.029, "structure_from_learned_potential": {"cell_A": [[0.0, 4.351, 0.0], [-7.919, 0.0, 0.0], [0.0, 0.0, 30.196]], "symbols": ["Sn", "Sn", "S", "S", "Sn", "Sn", "S", "S", "Bi", "Bi", "Bi", "Bi", "Bi", "Bi", "Bi", "Bi", "Bi", "Bi", "Bi", "Bi"], "positions_A": [[-2.779, 3.552, 20.221], [-0.812, 5.762, 23.134], [-2.772, 3.984, 22.774], [-0.785, 6.152, 20.567], [1.21, 3.555, 20.268], [3.161, 5.729, 23.196], [1.174, 3.986, 22.806], [3.168, 6.134, 20.647], [-4.145, 2.18, 17.094], [-0.23, -0.033, 17.138], [-6.791, 2.147, 15.511], [-2.823, 4.346, 15.457], [-5.279, 4.351, 12.905], [-1.32, 2.175, 12.905], [0.0, 0.0, 11.271], [-3.959, 2.175, 11.271], [-6.599, 2.175, 8.639], [-2.64, 4.351, 8.639], [-1.32, 2.175, 7.0], [-5.279, 4.351, 7.0]]}, "structure_after_dft": {"cell_A": [[0.0, 4.351, 0.0], [-7.919, 0.0, 0.0], [0.0, 0.0, 30.196]], "symbols": ["Sn", "Sn", "S", "S", "Sn", "Sn", "S", "S", "Bi", "Bi", "Bi", "Bi", "Bi", "Bi", "Bi", "Bi", "Bi", "Bi", "Bi", "Bi"], "positions_A": [[-2.45, 3.576, 20.107], [-0.45, 5.766, 23.032], [-2.418, 4.004, 22.663], [-0.44, 6.189, 20.471], [1.568, 3.564, 20.112], [3.511, 5.724, 23.114], [1.526, 4.005, 22.659], [3.519, 6.149, 20.577], [-4.124, 2.165, 17.081], [-0.236, -0.003, 17.12], [-6.778, 2.173, 15.505], [-2.811, 4.339, 15.417], [-5.279, 4.351, 12.969], [-1.32, 2.175, 12.969], [0.0, 0.0, 11.342], [-3.959, 2.175, 11.342], [-6.599, 2.175, 8.819], [-2.64, 4.351, 8.819], [-1.32, 2.175, 7.186], [-5.279, 4.351, 7.186]]}}, {"contact_thickness": "8 planes", "contact_strains": [0.0116, -0.0374], "area_A2": 34.45, "weight": 0.5, "values": {"electron_barrier_eV": 0.961, "hole_barrier_eV": 1.177, "work_function_of_slab_underside_eV": 4.037, "vacuum_level_change_on_adding_sheet_eV": 0.001, "rigid_work_of_separation_J_per_m2": 0.382, "spacing_between_outer_planes_A": 3.052}, "largest_force_eV_per_A": 0.011, "structure_from_learned_potential": {"cell_A": [[0.0, 4.351, 0.0], [-7.919, 0.0, 0.0], [0.0, 0.0, 34.369]], "symbols": ["Sn", "Sn", "S", "S", "Sn", "Sn", "S", "S", "Bi", "Bi", "Bi", "Bi", "Bi", "Bi", "Bi", "Bi", "Bi", "Bi", "Bi", "Bi", "Bi", "Bi", "Bi", "Bi"], "positions_A": [[-6.186, 3.034, 24.407], [-4.218, 5.209, 27.369], [-6.203, 3.476, 26.947], [-4.216, 5.618, 24.819], [-2.251, 3.034, 24.407], [-0.264, 5.241, 27.331], [-2.233, 3.47, 26.952], [-0.26, 5.644, 24.773], [-4.143, 2.198, 21.307], [-0.192, -0.044, 21.357], [-6.77, 2.139, 19.703], [-2.784, 0.009, 19.689], [-5.279, 0.0, 17.127], [-1.32, 2.175, 17.127], [0.0, 0.0, 15.493], [-3.959, 2.175, 15.493], [-6.599, 2.175, 12.902], [-2.64, 0.0, 12.902], [-1.32, 2.175, 11.27], [-5.279, 0.0, 11.27], [0.0, 0.0, 8.642], [-3.959, 2.175, 8.642], [-2.64, 0.0, 7.0], [-6.599, 2.175, 7.0]]}, "structure_after_dft": {"cell_A": [[0.0, 4.351, 0.0], [-7.919, 0.0, 0.0], [0.0, 0.0, 34.369]], "symbols": ["Sn", "Sn", "S", "S", "Sn", "Sn", "S", "S", "Bi", "Bi", "Bi", "Bi", "Bi", "Bi", "Bi", "Bi", "Bi", "Bi", "Bi", "Bi", "Bi", "Bi", "Bi", "Bi"], "positions_A": [[-6.172, 3.061, 24.297], [-4.202, 5.224, 27.271], [-6.181, 3.49, 26.848], [-4.199, 5.645, 24.727], [-2.233, 3.057, 24.299], [-0.242, 5.237, 27.248], [-2.215, 3.49, 26.85], [-0.237, 5.666, 24.696], [-4.126, 2.18, 21.224], [-0.178, -0.023, 21.269], [-6.754, 2.156, 19.617], [-2.766, 0.002, 19.597], [-5.279, 0.0, 17.111], [-1.32, 2.175, 17.111], [0.0, 0.0, 15.478], [-3.959, 2.175, 15.478], [-6.599, 2.175, 12.999], [-2.64, 0.0, 12.999], [-1.32, 2.175, 11.368], [-5.279, 0.0, 11.368], [0.0, 0.0, 8.842], [-3.959, 2.175, 8.842], [-2.64, 0.0, 7.21], [-6.599, 2.175, 7.21]]}}], "run_times": ["starting structure from the learned potential PET-MAD, 2 runs (20 to 24 atoms): 23 to 25 s each on 16 vCPUs (AMD EPYC).", "r²SCAN+rVV10 relaxation in our DFT code, 2 runs (20 to 24 atoms): 114 to 159 s each on 16 vCPUs (AMD EPYC).", "r²SCAN+rVV10 single point in our DFT code, 2 runs (20 to 24 atoms): 57 to 60 s each on 16 vCPUs (AMD EPYC).", "r²SCAN+rVV10 single points on the whole and its two parts in our DFT code (20 atoms): 21 s on 16 vCPUs (AMD EPYC).", "r²SCAN+rVV10 single points on the whole and its two parts in our DFT code (24 atoms): 104 s on 16 vCPUs (Intel Xeon)."]}